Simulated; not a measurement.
{"formula": "Rb2Pm2PaSe6", "space_group": "C2/m", "property": "band gap", "method": {"name": "HSE06, without phonons or spin–orbit coupling", "program": "our DFT code", "known_error": "We have no test on such magnets, and in our tests on four magnetic dioxides of actinides HSE06 missed the measured gap by 0.3 eV on average."}, "notes": ["Real 4f levels can lie within the gap, and absorb light below it.", "HSE06 with spin–orbit coupling isn't set up here for magnets.", "Spin–orbit coupling, which is left out, splits a partly filled f shell, and may change this gap markedly.", "Coordinates of k are in the reciprocal axes of the conventional cell.", "The remaining notes are on the crystal's structure and ground state.", "Few compounds of Pa have been made, so a missing competing phase is likelier than usual.", "Pm is calculated as trivalent, with its 4f electrons held in the core, so their moment and levels are left out. Its PAW file is pslibrary's, regenerated with an added f projector that was set by agreement with VASP.", "A partly filled 5f shell has several states in r²SCAN, and a calculation can end in one that is up to 0.1 eV per atom above the lowest, with another gap and another ranking of the magnetic orders.", "r²SCAN puts the filled 5f levels of protactinium too high and the empty ones too low, so the real gap may be much wider than r²SCAN's.", "The ground state's values with spin–orbit coupling are our DFT code's without it, plus the changes that VASP finds in r²SCAN, since our DFT code can't add it with our PAW files that hold 4f electrons in the core.", "r²SCAN+rVV10 can choose the wrong magnetic order, or give one to a crystal that really has none."], "caution": "The crystal's structure or ground state is in some doubt; see the notes after the results.", "values": {"band_gap_eV": 2.05, "gap_type": "direct", "valence_top_at": "zone-boundary point k = (0, 1, 0)", "conduction_bottom_at": "zone-boundary point k = (0, 1, 0)", "least_direct_gap_eV": 2.05, "band_gap_with_spin_orbit_eV": null}, "structure": {"cell": {"a": 7.364, "b": 12.717, "c": 8.408, "beta": 107.24}, "sites": [["Rb", "4g", 0, 0.1692, 0], ["Pm", "4h", 0, 0.3337, 0.5], ["Pa", "2c", 0, 0, 0.5], ["Se", "4i", 0.258, 0, 0.3025], ["Se", "8j", 0.2297, 0.163, 0.6978]], "relaxed_in": "r²SCAN+rVV10", "starting_structure": "a calculated one from the Alexandria database"}, "ground_state": {"method": "r²SCAN+rVV10", "program": "our DFT code", "energy_above_hull_meV_per_atom": 8, "band_gap_eV": 0.72, "band_gap_with_spin_orbit_eV": 0.62, "magnetic_order_without_4f_moments": "ferromagnetic", "kind_of_order_is_decided_in_this_method": false}, "notes_on_the_results": {"notes": ["Both edges belong to the majority spin.", "The remaining notes are on the crystal's structure and ground state.", "The ground state's moments on protactinium are the spins alone, without the orbital moments that spin–orbit coupling brings. The real moments on protactinium, and their order, may be quite different, or they may vanish.", "The magnetic order is undecided, since the lowest states are too close to rank with confidence."]}, "run_times": {"this_property": ["Our DFT code, HSE06 single point with band energies, 2 runs (11 atoms, 3×3×3 k-mesh, bands at 6 k-points, spin-polarised): 6.4 to 8.8 min each on 16 vCPUs (Intel Xeon).", "Our DFT code, PBEsol+U single point, with its SCF unconverged (11 atoms, 8 k-points, spin-polarised): 1.8 min on 4 vCPUs (Intel Xeon).", "Our DFT code, PBEsol+U single point, 2 runs (11 atoms, 8 k-points, spin-polarised): 20 to 83 s each on 4 vCPUs (Intel Xeon).", "Our DFT code, PBEsol+U search for the lowest filling of the orbitals (11 atoms, 8 k-points, spin-polarised, light settings): 40 s on 4 vCPUs (Intel Xeon).", "Together these used 4.3 vCPU-hours."]}}